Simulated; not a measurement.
{"what": "Modifying a surface, as before an etch: added Br, on bare HfN(100)", "coverage": "1 Br atom in the cell, which is 1.2 per nm², or 1/8 for each (1×1) cell of the unreconstructed face", "series": "The coverage changes, through 1, 2, 4, 6, 8 and 12 in the cell.", "method": "Plane-wave PAW DFT in our DFT code, with a smooth cutoff centred on 570 eV, a shifted 4×4 mesh, a dipole correction, and Gaussian smearing of 0.2 eV, extrapolated to zero. Slabs and gases were relaxed in r²SCAN+rVV10. RPBE and rev-vdW-DF2 are single points on the r²SCAN+rVV10 structures and lattice, and of those only rev-vdW-DF2 has dispersion. The cell keeps the untreated lattice, so a modified layer can be strained. Energies have no zero-point, thermal or spin–orbit terms, and none is a barrier. Each slab's energy had a search for lower electronic states, spin-polarised ones included. Each gas is the lowest of a few shapes, in each functional's own lowest spin, which needn't be the measured ground state.", "starting_surface": "Hf₃₂N₃₂, over 81.5 Å². The slab was cut from the bulk crystal, with 4 atomic layers. The lowest 2 are held at the bulk's places.", "search": "Basin hopping with short anneals, on the learned potentials PET-MAD-XS and PET-MAD-S (1.6), which have no spin, tried 6,698 structures, with the added atoms on the surface, in its bonds and beneath it. The lowest structures with other added elements were also tried here, first on a learned potential. The surface's own atoms could move, but none was added or lost. A structure didn't count if a molecule had come off, if two like added atoms had bonded, if one lay among the held atoms, or if it stood over 6 Å above the starting top. DFT calculated 2 of them and relaxed 2, with PET-MAD-S choosing the optimiser's steps. DFT ranked them without spin, apart from the few that had a search for lower states. The lowest in this cell needn't be the real surface's form, nor one that it can reach.", "known_errors": "This surface's values haven't been checked against measurements. On elemental metals, r²SCAN+rVV10 overbound 14 measured adatoms by a mean 12% of their bonds (0.41 eV), and RPBE erred by 5%. Against nine measured enthalpies of reactions among main-group gases, the bare electronic energies were off by a mean 2% (0.16 eV) in r²SCAN+rVV10, 8% in RPBE, 5% in rev-vdW-DF2 and 2% in HSE06. Against four of tungsten's fluorides, which also lack spin–orbit coupling, r²SCAN+rVV10 overbound by a mean 7% (0.9 eV). Removal energies haven't been checked against measurements, and aren't etch rates. They can jump by several eV between coverages, with how well the hole heals. Of about 1,600 whose remaining atoms another calculation also reached, a fifth were over 10% lower with the rest in its lowest known form. RPBE's removal energies can be far below the others'. In one test each on Si, TiN and HfO₂, relaxing the slabs in RPBE at its own volume raised them by 1, 5 and 19% (up to 0.65 eV), which closed under a fifth of that difference. A second search, twice as hard and from another seed, ended over 0.05 eV a cell above or below the first in 3 of 78 plain overlayers, and in 33 of 76 rebuilt layers. Those 33 differed by a median 3% of the mean reaction energy (0.04 eV), and four by over 10%. On the same structures and one k-point, VASP differed from our DFT code by a mean 0.7% in both 173 reaction energies (0.01 eV) and 100 removal energies (0.03 eV).", "lowest_structure_in_r²SCAN+rVV10": "The added atoms lie on the surface, and break none of its back bonds.", "reaction_energies_eV (negative is downhill)": [{"reaction": "1/2 Br₂(g) → Br(surface)", "mean_from_the_starting_surface": {"r²SCAN+rVV10": -3.46, "RPBE": -2.81, "rev-vdW-DF2": -3.03}, "methods_on_its_sign": "they agree"}, {"reaction": "Br(g) → Br(surface)", "mean_from_the_starting_surface": {"r²SCAN+rVV10": -4.62, "RPBE": -3.92, "rev-vdW-DF2": -4.27}, "methods_on_its_sign": "they agree"}, {"reaction": "HBr(g) → Br(surface) + 1/2 H₂(g)", "mean_from_the_starting_surface": {"r²SCAN+rVV10": -2.93, "RPBE": -2.33, "rev-vdW-DF2": -2.59}, "methods_on_its_sign": "they agree"}], "taking_off_an_atom": {"about": "The energy to take one atom of the surface into the gas, alone or with ligands from within 5 Å. PET-MAD-S ranked up to 12 unlike atoms that have enough within that reach, mostly with only their own and the nearest others, and DFT relaxed what the easiest of those left behind. That had no further search, so each value is an upper bound on its reaction's energy in this cell. A lone atom was taken from a modified site. Bonds and moves are net changes, since a like atom can drop into the hole. Only these products were tried.", "from_this_surface": [{"leaves_as": "HfBr(g)", "its_unpaired_electrons_in_r²SCAN+rVV10": 1, "energy_eV": {"r²SCAN+rVV10": 8.77, "RPBE": 7.29, "rev-vdW-DF2": 8.53}, "methods_on_the_sign": "they agree", "bonds_cut": {"Hf–N": 5}, "its_ligands": "It had 1 of its 1 ligand already.", "atoms_tried": 2, "largest_move_of_the_rest_Å": 0.12}], "from_the_starting_surface": [{"leaves_as": "Hf(g)", "its_unpaired_electrons_in_r²SCAN+rVV10": 2, "energy_eV": {"r²SCAN+rVV10": 8.68, "RPBE": 7.59, "rev-vdW-DF2": 8.72}, "methods_on_the_sign": "they agree", "bonds_cut": {"Hf–N": 5}, "atoms_tried": 1, "largest_move_of_the_rest_Å": 0.16}]}, "the_modified_layer": {"about": "All in r²SCAN+rVV10, as means over each group. For the surface's own atoms, two numbers are the values before and after the modification. Bonds are judged by distance. A back bond joins two of the starting surface's atoms, other than H and terminal groups, and counts as broken once it's 25% longer or another atom has gone into it. ICOHP (more negative for a stronger covalent bond, and not a bond energy) and the bond order ICOBI come from our DFT code's own, still provisional projection, and compare only between bonds of the same elements. Bader's charges are left out where their basins are in doubt. Löwdin's depend on the projection, and show only trends.", "added_atoms": [{"atoms": "1 Br, bonded to 1 Hf", "height_over_those_Å": 2.62, "Bader_charge_e": -0.73, "Löwdin_charge_e": -0.43, "Br–Hf": {"length_Å": 2.621, "ICOHP_eV": -4.25, "ICOBI": 0.72}}], "lowest_and_highest_added_atom_over_the_starting_top_Å": [2.66, 2.66], "mean_distance_to_the_nearest_like_added_atom_Å": {"Br": 9.03}, "the_surface's_atoms": [{"atoms": "1 Hf, bonded to 1 Br of the added atoms", "rise_Å": 0.19, "Bader_charge_e": [2.04, 2.23], "change_of_Löwdin_charge_e": 0.07, "back_bonds_an_atom": {"before": 5.0, "kept": 5.0}, "kept_back_bonds": {"to": "N", "length_Å": [2.238, 2.272], "ICOHP_eV": [-4.08, -3.73], "ICOBI": [0.585, 0.517]}}], "broken_back_bonds_in_the_cell": 0}, "levels_eV": {"work_function_before_and_after": {"r²SCAN+rVV10": [2.45, 3.49], "RPBE": [2.22, 3.34], "rev-vdW-DF2": [2.84, 3.84]}, "its_change": {"r²SCAN+rVV10": 1.04, "RPBE": 1.12, "rev-vdW-DF2": 1.0}}, "other_structures": {"others_that_r²SCAN+rVV10_relaxed_to_within_0.01_to_0.2_eV_a_cell": 1, "some_with_other_sites_or_bonds (which needn't be the next lowest)": [{"r²SCAN+rVV10_energy_above_this_one_eV_a_cell": 0.15, "added_atoms": "1 Br bonded to 2 Hf. Broken bonds of the surface's own: 0."}]}, "structure": {"about": "Relaxed in r²SCAN+rVV10, in Cartesian Å, and without its 32 deepest atoms.", "cell": [[9.03, 0.0, 0.0], [0.0, 9.03, 0.0], [0.0, 0.0, 26.0]], "added": ["Br 4.51 0.01 11.50"], "others": ["Hf 4.51 0.00 8.88", "N 6.77 4.51 8.84", "N 2.26 4.51 8.84", "N 0.00 2.25 8.84", "N 0.00 6.78 8.84", "N 4.51 2.27 8.78", "N 6.78 0.00 8.78", "N 4.51 6.76 8.78", "N 2.25 0.00 8.78", "Hf 2.25 6.77 8.69", "Hf 6.78 6.77 8.69", "Hf 2.25 2.26 8.69", "Hf 6.78 2.26 8.69", "Hf 0.00 0.00 8.68", "Hf 4.51 4.51 8.68", "Hf 0.00 4.51 8.68", "N 4.51 0.00 6.59", "N 0.00 0.00 6.56", "N 4.51 4.51 6.56", "N 2.26 6.78 6.55", "N 6.77 6.78 6.55", "N 2.26 2.25 6.55", "N 6.77 2.25 6.55", "N 0.00 4.51 6.54", "Hf 6.77 4.51 6.51", "Hf 0.00 6.77 6.51", "Hf 0.00 2.26 6.51", "Hf 2.26 4.51 6.51", "Hf 4.51 2.24 6.50", "Hf 6.75 0.00 6.50", "Hf 4.51 6.79 6.50", "Hf 2.28 0.00 6.50"]}, "run_times": ["r²SCAN+rVV10 relaxation of the starting surface in our DFT code, with other functionals' single points (64 atoms): 7,246 s on 16 vCPUs (Intel Xeon).", "r²SCAN+rVV10 relaxations of a gas in our DFT code, with other functionals' single points, 6 runs (1 to 2 atoms): 29 to 3,836 s each on 8 vCPUs (AMD EPYC, AMD EPYC 9755, Intel Xeon).", "relaxations with the treatment undone, on the learned potential PET-MAD-S (1.6): 17 s on 32 vCPUs (AMD EPYC 9755).", "r²SCAN+rVV10 relaxations of the surfaces that products leave behind, in our DFT code, with other functionals' single points, 2 runs (63 atoms): 1,274 to 1,622 s each on 32 vCPUs (AMD EPYC, AMD EPYC 9755).", "basin hopping on the learned potentials PET-MAD-XS and PET-MAD-S (1.6), 2 runs (65 atoms): 459 to 713 s each on 16 vCPUs (AMD EPYC, Intel Xeon).", "r²SCAN+rVV10 relaxations of a coverage's candidates in our DFT code, with other functionals' single points (65 atoms): 2,927 s on 32 vCPUs (AMD EPYC 9755).", "relaxations with a learned potential, and not DFT (65 atoms): 1 s on one shared H100.", "a look for atoms to remove, on the learned potential PET-MAD-S (1.6): 17 s on 32 vCPUs (AMD EPYC 9755)."]}